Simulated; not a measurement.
{"formula": "SrIr6Ge3Si", "space_group": "P-6m2", "property": "relaxed structure and formation energy", "method": {"name": "r²SCAN", "program": "our DFT code", "known_error": "On alloys and other crystals with few anions or none in our tests, it missed measured formation enthalpies by 0.05 eV per atom and volumes by 1.5% on average. Its competing phases and elements may have used any of our builds. Put on one zero, their energies agreed within 0.13 meV per atom in nine of ten, but about one magnetic run in fifty ended in another state."}, "notes": ["A learned potential took the relaxation's first steps, and DFT finished it. No distortion of lower symmetry was looked for, except any that an order of spins or orbitals brings, so the crystal may be unstable against one.", "The values with spin–orbit coupling rest on a further run, with no atom moved. All the others leave it out. In our tests on six compounds, our DFT code and VASP differed by 0.01 eV per atom on average in the coupling's effect on the formation energy.", "The hull is built from a list of measured and predicted phases of these elements, in the same method. Most of those were relaxed by a learned potential and then loosely by DFT, which in a few left the potential's cell as it was.", "In our tests the cohesive energies of 22 transition metals missed by 0.4 eV per atom on average, and a compound carries its elements' errors in proportion.", "The states at the Fermi level are averaged over about 0.1 eV.", "A label such as Ir1 counts that element's sites, in the structure's order.", "The formation energy is relative to fcc Sr (ferromagnetic in r²SCAN, unlike the real metal; the moments lower that metal by about 8 meV per Sr atom), fcc Ir, diamond Ge and diamond Si.", "Our list of phases has no other structure of this formula, so none was compared."], "structure": {"cell": {"a": 7.158, "c": 3.881}, "sites": [["Sr", "1a", 0, 0, 0], ["Ir", "3j", 0.5302, 0.4698, 0], ["Ir", "3k", 0.2047, 0.7953, 0.5], ["Ge", "3k", 0.8045, 0.1955, 0.5], ["Si", "1c", "1/3", "2/3", 0]], "relaxed_in": "r²SCAN", "before_relaxation": {"source": "a guess, made by putting other elements into another crystal's structure, and relaxing or resizing it with learned potentials", "space_group": "P-6m2", "cell": {"a": 7.15, "c": 3.903}, "sites": [["Sr", "1a", 0, 0, 0], ["Ir", "3j", 0.5314, 0.4686, 0], ["Ir", "3k", 0.2054, 0.7946, 0.5], ["Ge", "3k", 0.8045, 0.1955, 0.5], ["Si", "1c", "1/3", "2/3", 0]]}}, "values": {"formation_energy_eV_per_atom": -0.555, "energy_above_hull_meV_per_atom": 0, "cohesive_energy_eV_per_atom": 6.09, "band_gap_eV": 0.0, "states_at_fermi_level_per_eV_per_atom": 0.3, "unenhanced_sommerfeld_coefficient_mJ_per_K2_per_mol_of_atoms": 0.71, "density_g_per_cm3": 14.34, "volume_Å3_per_atom": 15.65, "magnetic_order": "none", "formation_energy_with_spin_orbit_eV_per_atom": -0.527, "band_gap_with_spin_orbit_eV": 0.0, "states_at_fermi_level_with_spin_orbit_per_eV_per_atom": 0.32, "dimensions_of_bonding": 3, "is_polar": false, "nearest_neighbours_Å": {"Ir–Si": 2.44, "Ir–Ge": 2.48, "Sr–Ge": 3.1}, "neighbours": {"Sr": "6 Ge at 3.10 Å and 12 Ir (6 at 3.19 and 6 at 3.60 Å)", "Ir1": "1 Si at 2.44 Å, 4 Ge at 2.58 Å, 6 Ir (4 at 2.89 and 2 at 2.93 Å) and 2 Sr at 3.60 Å", "Ir2": "2 Ge at 2.48 Å, 2 Si at 2.51 Å, 6 Ir (2 at 2.76 and 4 at 2.89 Å) and 2 Sr at 3.19 Å", "Ge": "6 Ir (2 at 2.48 and 4 at 2.58 Å), 2 Ge at 2.96 Å and 2 Sr at 3.10 Å", "Si": "9 Ir (3 at 2.44 and 6 at 2.51 Å) [tricapped trigonal prism]"}, "shortest_distances_of_other_pairs_Å": {"Sr–Sr": 3.88, "Si–Si": 3.88}, "lowest_mixture_of_other_formulas": [{"formula": "SrIr2Ge2", "space_group": "I4/mmm", "share_of_atoms": 0.455, "formation_energy_eV_per_atom": -0.721, "structure_is_from": "the Materials Project"}, {"formula": "Ir3Si2", "space_group": "P-3m1", "share_of_atoms": 0.227, "formation_energy_eV_per_atom": -0.68, "structure_is_by_analogy": true}, {"formula": "IrGe", "space_group": "Pnma", "share_of_atoms": 0.182, "formation_energy_eV_per_atom": -0.335, "structure_is_from": "the Materials Project"}, {"formula": "Ir", "share_of_atoms": 0.136}], "energy_above_that_mixture_meV_per_atom": -11}, "notes_on_the_results": {"notes": ["The relaxed crystal is itself among the listed phases, one built by analogy with a form of LaIr₆Ge₃Si.", "No lower state came from starting with parallel spins."]}, "run_times": {"relaxation_and_ground_state": ["The learned potential PET-MAD, first guess at the structure, which DFT may not use (11 atoms): 15 s on 4 vCPUs (AMD EPYC).", "Our DFT code, r²SCAN single point, 5 runs (11 atoms): from 11 s (225 k-points, light settings) to 25 s (637 k-points) on 4 vCPUs (AMD EPYC), summing to 87 s.", "Our DFT code, r²SCAN relaxation (11 atoms, 270 k-points, 5 steps): 12 s on 16 vCPUs (AMD EPYC).", "Our DFT code, r²SCAN single point with band energies (11 atoms, 360 k-points, bands at 128 k-points): 15 s on 16 vCPUs (AMD EPYC).", "Our DFT code, r²SCAN single point with density of states (11 atoms, 128 k-points, 1,024-point k-mesh for the density of states): 28 s on 4 vCPUs (AMD EPYC).", "Our DFT code, r²SCAN+SOC single point with density of states (11 atoms, 128 k-points, 1,024-point k-mesh for the density of states): 30 s on 16 vCPUs (AMD EPYC).", "Together these used 24 vCPU-minutes."]}}